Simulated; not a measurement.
{"formula": "Sr7Ca2", "space_group": "P-31m", "property": "magnetic ground state among collinear orders", "method": {"name": "r²SCAN", "program": "dft", "known_error": "On metals with no moment on V to Ni or in an f shell in our tests, it told rightly whether a magnet has a net moment or is an antiferromagnet in 4 of 7, gave moments to 7 of 18 that have no magnetic order, and made weak magnets' moments several times too large. Its competing phases and elements may have used any of our builds. Put on one zero, their energies agreed within 0.13 meV per atom in nine of ten, but about one magnetic run in fifty ended in another state."}, "notes": ["The moments are spins alone, and a site's is that within a sphere whose radius is about 0.4 of its atom's shortest bond.", "A label such as Sr1 counts that element's sites, in the structure's order."], "caution": "Some of these results are doubtful; see the notes after them.", "values": {"magnetic_order": "ferrimagnetic", "kind_of_order_is_decided_in_this_method": true, "net_moment_μB_per_formula_unit": 0.1, "magnetisation_T": 0.002, "site_moments_μB": {"Sr1": -0.01, "Sr2": [-0.01, -0.02], "Ca": -0.03}, "spin_polarisation_at_fermi_level_percent": -15, "list_of_orders": [{"order": "an opposed order", "energy_meV_per_magnetic_atom": -45}, {"order": "parallel spins", "energy_meV_per_magnetic_atom": 0}, {"order": "spins opposed in all of the Sr2–Sr2 pairs at 7.24 Å", "energy_meV_per_magnetic_atom": 1.5}]}, "structure": {"cell": {"a": 7.352, "c": 10.381}, "sites": [["Sr", "1a", 0, 0, 0], ["Sr", "6k", 0.3359, 0, 0.3284], ["Ca", "2c", "1/3", "2/3", 0]], "relaxed_in": "r²SCAN", "starting_structure": "a calculated one from the Alexandria database"}, "ground_state": {"method": "r²SCAN", "program": "dft", "energy_above_hull_meV_per_atom": null}, "notes_on_the_results": {"notes": ["By their coarse meshes of k-points, the list's energies can be several meV off.", "The polarisation is averaged over about 0.1 eV, and is negative since it favours the minority spin.", "Each spin is spread over several atoms or lies between them. The spin density's absolute value adds up to 5.09 μB per formula unit, and the moments within atomic spheres, without their signs, to 0.15. The state that counts as parallel spins has a net moment of 1.16 μB per formula unit, though part of that state's own spin density is opposed, so that its absolute value adds up to 3.62. DFT often gives a metal weak moments that the real one lacks, so this one's may not be real.", "This is the lowest state found from 13 collinear starts. The list's distances and energies, per magnetic atom, are from rougher runs with fewer k-points, on the structure relaxed from parallel spins. With the two compared states relaxed and with the full k-points, this state lies 49 meV per magnetic atom below parallel spins. Most of the moment lies outside the spheres of the atoms that count as magnetic, so these energies aren't couplings between those atoms' spins. The list leaves out the starts that lost their opposed spins, or that were compared only on other k-points. The atoms that count as magnetic here are 3/7 of the Sr and all of the Ca.", "The majority spin has a gap of 0.12 eV, with the Fermi level within 0.05 eV of its upper edge."]}}